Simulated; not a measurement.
{"formula": "CoO", "space_group": "R-3m", "property": "sound speeds, the Debye temperature, and rough estimates of the thermal conductivity", "method": {"name": "Christoffel's equation for sound, starting from the crystal as relaxed in AM05", "program": "VASP 6.6.1", "run_in": "AM05", "by_quantity": ["Debye temperature, longitudinal speed of sound, transverse speed of sound: AM05, from the elastic constants"], "in_general": "The elastic constants, from strained cells in the ground state's own method, give the speeds and the Debye temperature. Cahill's model gives the conductivity of a glass, and Slack's formula a rough one for the crystal, with no scattering calculated and the anharmonicity guessed from Poisson's ratio. In our test on 51 measured crystals, with r²SCAN's elastic constants, Slack's was typically off by a factor of 2.6, either way. The ground state's own program gives the stresses. Our own scripts fit the elastic constants to them, and apply the published formulas.", "caveats": ["The ground state's runs didn't search the filling of the open d or f shell, so a state of lower energy, perhaps with a gap, may have been missed."]}, "structure": {"cell": {"a": 2.741, "c": 8.031}, "sites": [["Co", "3a", 0, 0, 0], ["O", "3b", 0, 0, 0.5]], "relaxed_in": "AM05", "starting_structure": "a measured one from the Crystallography Open Database"}, "values": {"longitudinal_sound_speed_of_a_polycrystal_in_km/s": 6.86, "shear_sound_speed_of_a_polycrystal_in_km/s": 3.56, "Debye_mean_of_the_sound_speeds_in_km/s": 3.94, "highest_sound_speed_in_any_direction_in_km/s": 7.79, "lowest_sound_speed_in_any_direction_in_km/s": 3.05, "acoustic_impedance_of_a_polycrystal_in_MRayl": 49.0, "Debye_temperature_from_the_elastic_constants_in_K": 570, "least_lattice_thermal_conductivity_at_300_K_by_Cahill's_model_in_W/(m_K)": 1.43, "lattice_thermal_conductivity_at_300_K_by_Slack's_formula_in_W/(m_K)": null}, "notes_on_the_results": {"notes": ["Sound, from the elastic constants by VASP's AM05: in a polycrystal 6.86 km/s lengthwise and 3.56 in shear, from a bulk modulus of 215 GPa, a shear modulus of 90.6 GPa and a density of 7.14 g/cm³. Its acoustic impedance is 49.0 MRayl.", "The three waves' speeds in km/s are 6.41, 4.30 and 3.05 along a; 7.79, 3.93 and 3.93 along c. Over all directions they range from 3.05 to 7.79.", "Debye temperature: 570 K, from a mean speed of 3.94 km/s, which is over the single crystal's directions and weights the slowest waves most.", "Cahill's model gives 1.43 W/(m K) at 300 K for the conductivity that its lattice would have as a glass, which is roughly the least that it could have.", "In AM05 it is a metal, whose electrons carry and scatter heat, so Slack's estimate is left out."]}, "run_times": {"this_calculation": ["The learned potential PET-OMat, finite-difference Hessian to precondition DFT's relaxation, 5 runs (4 atoms): 1 s each on 4 vCPUs, summing to 5 s.", "VASP, AM05 relaxation in a fixed cell for the elastic constants, 5 runs (4 atoms, 27×27×27 k-mesh, spin-polarised, 1 step): 12 min to 1.7 h each on 16 vCPUs, summing to 5.8 h.", "Together these used 93 vCPU-hours."]}}